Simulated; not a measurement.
{"formula": "MgSiP2", "space_group": "I-42d", "property": "Seebeck coefficient against doping and temperature", "of": {"carriers": "electrons"}, "method": {"name": "Boltzmann equation at a constant relaxation time, on r²SCAN's bands with spin–orbit coupling", "program": "The DFT code and BoltzTraP2 26.3.1", "known_error": "In our only tests with gaps over 1 eV in r²SCAN, on three oxides and TiCoSb, whose gaps reach 2.2 eV, it fell short of all 14 measured coefficients, typically by a third."}, "notes": ["BoltzTraP2 interpolated the bands from 156 k-points that symmetry leaves distinct, and misses further points near the edges by about 1 meV.", "Each mass is that of one parabolic band with as many electrons and the same conductivity or Seebeck coefficient.", "The values without an axis are for grains of all orientations side by side.", "While one sign of carrier conducts, the coefficient depends on how the relaxation time changes with energy, and not on its length. The second set of values has scattering in proportion to the density of states, which in doped crystals missed measurements by more, nearly always falling short, and sometimes had the wrong sign.", "Doping only moves the Fermi level in the static crystal's bands, which is crude at 10²¹ per cm³. Phonon drag and polarons are left out, and whether the crystal can be so doped or so heated isn't calculated.", "The remaining notes are on the crystal's structure and ground state.", "The gap in r²SCAN is typically 20 to 30% too narrow, by our tests."], "caution": "Some of these results are doubtful; see the notes after them.", "values": {"net_doping_per_cm3": [1e+18, 1e+19, 1e+20, 1e+21], "seebeck_coefficient_microvolt_per_K": {"300 K": [-360, -174, -51, null], "600 K": [-453, -260, -106, null], "900 K": [-521, -326, -163, null]}, "seebeck_coefficient_with_scattering_by_density_of_states_microvolt_per_K": {"300 K": [-310, -133, -28, null], "600 K": [-399, -208, -54, null], "900 K": [-450, -255, -81, null]}, "seebeck_coefficient_by_axis_microvolt_per_K": {"a": {"300 K": [-359, -173, -50, null], "600 K": [-451, -258, -103, null], "900 K": [-516, -321, -157, null]}, "c": {"300 K": [-362, -176, -53, null], "600 K": [-457, -264, -112, null], "900 K": [-530, -336, -175, null]}}, "conductivity_over_relaxation_time_1e18_per_ohm_m_s": {"300 K": [0.078, 0.77, 7.1, null], "600 K": [0.075, 0.75, 7.0, null], "900 K": [0.072, 0.72, 6.8, null]}, "conductivity_over_relaxation_time_by_axis_1e18_per_ohm_m_s": {"a": {"300 K": [0.08, 0.79, 7.2, null], "600 K": [0.077, 0.76, 7.0, null], "900 K": [0.072, 0.72, 6.7, null]}, "c": {"300 K": [0.073, 0.73, 7.1, null], "600 K": [0.072, 0.72, 7.0, null], "900 K": [0.071, 0.71, 7.0, null]}}, "undoped_seebeck_coefficient_microvolt_per_K": {"900 K": -466}, "undoped_seebeck_coefficient_with_scattering_by_density_of_states_microvolt_per_K": {"900 K": -868}, "undoped_seebeck_coefficient_by_axis_microvolt_per_K": {"a": {"900 K": -462}, "c": {"900 K": -473}}, "undoped_conductivity_over_relaxation_time_1e18_per_ohm_m_s": {"900 K": 0.00024}, "undoped_conductivity_over_relaxation_time_by_axis_1e18_per_ohm_m_s": {"a": {"900 K": 0.00025}, "c": {"900 K": 0.00024}}, "undoped_carriers_of_each_sign_per_cm3": {"900 K": 2600000000000000.0}, "fermi_level_above_the_conduction_band_bottom_eV": {"300 K": [-0.04, 0.03, 0.21, null], "600 K": [-0.14, -0.01, 0.19, null], "900 K": [-0.26, -0.08, 0.16, null]}, "conductivity_mass_in_electron_masses": {"300 K": [0.36, 0.37, 0.4, null], "600 K": [0.38, 0.38, 0.4, null], "900 K": [0.39, 0.39, 0.41, null]}, "seebeck_mass_in_electron_masses": {"300 K": [0.35, 0.35, 0.37, null], "600 K": [0.37, 0.37, 0.42, null], "900 K": [0.41, 0.42, 0.5, null]}, "highest_power_factor_over_relaxation_time_1e10_W_per_m_K2_s": {"300 K": 5.9, "600 K": 21, "900 K": 40}, "doping_at_that_power_factor_per_cm3": {"300 K": 5e+20, "600 K": 7e+20, "900 K": 8e+20}, "seebeck_coefficient_at_that_power_factor_microvolt_per_K": {"300 K": -41, "600 K": -71, "900 K": -96}, "with_a_coefficient_of_at_least_100_microvolt_per_K": {"highest_power_factor_over_relaxation_time_1e10_W_per_m_K2_s": {"300 K": 2.5, "600 K": 8.2, "900 K": 39}, "doping_at_that_power_factor_per_cm3": {"300 K": 2e+19, "600 K": 1e+20, "900 K": 7e+20}, "seebeck_coefficient_at_that_power_factor_microvolt_per_K": {"300 K": -134, "600 K": -100, "900 K": -101}}, "gap_of_these_bands_eV": 1.62}, "structure": {"cell": {"a": 5.721, "c": 10.195}, "sites": [["Mg", "4a", 0, 0, 0], ["Si", "4b", 0, 0, 0.5], ["P", "8d", 0.2927, 0.25, 0.125]], "relaxed_in": "r²SCAN", "starting_structure": "a calculated one from the Open Quantum Materials Database"}, "ground_state": {"method": "r²SCAN", "program": "dft", "energy_above_hull_meV_per_atom": 0, "magnetic_order": "none"}, "notes_on_the_results": {"notes": ["The bands have a gap of 1.62 eV, against a gap of 1.62 eV without spin–orbit coupling.", "Within 0.3 eV of their bottom, the conduction bands have minima at Γ (one valley).", "The undoped values hang on the gap, and the coefficient above all on the assumption that electrons and holes have the same relaxation time. At 900 K they hold only for a perfect crystal, since a real one's defects can outnumber so few carriers. At 900 K the coefficient can be tens of μV/K off, since the sums count no state over 18 kT from the Fermi level. At 300 and 600 K the gap is too wide for the sums to give them.", "A null Seebeck coefficient at one doping is where the Fermi level would lie over 0.5 eV beyond the gap, which wasn't calculated.", "The highest power factor is sought among the dopings of 10¹⁷ to 10²¹ per cm³ that give the coefficient the carriers' own sign, and leave the Fermi level within 0.5 eV of the gap. At 600 and 900 K it is still rising at one of those limits. At 300, 600 and 900 K its coefficient is under 100 μV/K in size, so the carriers' own conduction of heat would leave a poor thermoelectric."]}, "run_times": {"this_property": ["r²SCAN+SOC single point with band energies, 3 runs (8 atoms, 75 k-points): from 10 s (bands at 30 k-points) to 23 s (bands at 93 k-points) on 16 vCPUs (AMD EPYC), summing to 51 s.", "BoltzTraP2, band interpolation and Boltzmann transport (8 atoms, 16 bands, 156 irreducible k-points): 7 s on 4 vCPUs (AMD EPYC).", "BoltzTraP2, band interpolation and search for valleys (8 atoms, 16 bands, 156 irreducible k-points): 3 s on 4 vCPUs (AMD EPYC).", "Together these used 14 vCPU-minutes."]}}